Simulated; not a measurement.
{"formula": "Cs2RbAg3P2", "space_group": "R-3m", "property": "refractive index and optical absorption", "method": {"name": "r²SCAN+rVV10 by independent particles, moved to HSE06's gap, without excitons, local fields, phonons or spin–orbit coupling", "program": "dft", "known_error": "In our tests on 54 crystals with direct gaps over 1.2 eV, it missed the refractive index measured below the gap by 3% on average, while Abbe numbers were about a quarter too high, and absorption near the edge was often only half the measured."}, "notes": ["The onsets share the error of HSE06's gap. In our tests on 80 compounds of Cu or Ag, HSE06 missed the measured gap by 0.35 eV on average, and was usually too narrow.", "Coordinates of k are in the reciprocal axes of the conventional cell.", "The remaining notes are on the crystal's structure and ground state.", "The gap in r²SCAN+rVV10 is typically 20 to 30% too narrow, by our tests."], "structure": {"cell": {"a": 6.269, "c": 21.303}, "sites": [["Cs", "6c", 0, 0, 0.4071], ["Rb", "3a", 0, 0, 0], ["Ag", "9d", 0.5, 0, 0.5], ["P", "6c", 0, 0, 0.2437]], "relaxed_in": "r²SCAN+rVV10", "starting_structure": "a calculated one, made by putting other elements into a structure from the Materials Project or the Crystallography Open Database and relaxing it with the learned potential PET-OMat"}, "values": {"refractive_index_at_long_wavelengths": 2.58, "electronic_permittivity": 6.66, "refractive_index_at_589_nm": 3.06, "refractive_index_at_589_nm_by_polarisation": {"across c": 3.14, "along c": 2.9}, "birefringence_at_long_wavelengths": 0.077, "birefringence_at_589_nm": 0.238, "abbe_number": null, "onset_of_direct_absorption_at_1_per_μm_eV": 2.29, "onset_above_band_gap_eV": 0.19, "onset_of_direct_absorption_at_10_per_μm_eV": 2.58, "direct_absorption_at_589_nm_per_μm": 0, "efficiency_of_an_ideal_solar_cell_0.5_μm_thick_by_direct_absorption_percent": 15.5}, "ground_state": {"method": "r²SCAN+rVV10", "program": "dft", "energy_above_hull_meV_per_atom": 33, "magnetic_order": "none"}, "notes_on_the_results": {"notes": ["Every transition is moved up by 0.37 eV, which makes the least direct gap 2.22 eV, as in HSE06. The band gap in HSE06 is 2.10 eV, and without phonons nothing is absorbed between the two.", "The transition across r²SCAN+rVV10's least direct gap, at the zone-boundary point k = (0, 0.5, 1), is weak: its Kane energy 2|p|²/m is 0.62 eV, as a mean over polarisations (0.66 across c and 0.54 along c). The first transition at that point whose mean Kane energy is 1 eV or more lies 0.45 eV higher.", "The polarisations' onsets lie close together: their spread, from where one reaches 1 per μm to where all do, is 0.01 eV.", "Up to 9 eV, the mean ε₂, smoothed by 0.1 eV, has peaks of 8.6 at 2.9 eV and 9.7 at 4.6 eV.", "The mean index rises by 0.8014 from 656 to 486 nm, for an Abbe number of 2.6, which doesn't count, since the crystal absorbs at or near those wavelengths.", "Sunlight (AM1.5G) offers 12.4 mA/cm² above the band gap of 2.10 eV, of which a film 500 nm thick on a mirror, with no reflection at its front, absorbs 9.3 by direct transitions. With only the radiative loss of a perfect absorber with that gap, a film's efficiency would be 15.5%."]}, "run_times": {"this_property": ["HSE06 single point with band energies (8 atoms, 50 k-points, bands at 4 k-points): 17 s on 16 vCPUs (AMD EPYC).", "r²SCAN+rVV10 single point with independent-particle optics (8 atoms, 108 k-points, 90 bands, k·p interpolation between the k-points): 41 s on 4 vCPUs (Intel Xeon).", "r²SCAN+rVV10 single point with independent-particle optics (8 atoms, 108 k-points, 1 k-point for the optics, 16 empty bands): 26 s on 4 vCPUs (Intel Xeon).", "Together these used 9.0 vCPU-minutes."]}}